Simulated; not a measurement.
{"formula": "Ca2MnO4", "space_group": "Cmce", "property": "effective masses", "method": {"name": "r²SCAN+U without spin–orbit coupling or phonons, as the bare bands' conductivity masses, averaged over each edge's carriers at 300 K", "program": "The DFT code and BoltzTraP2 26.3.1", "known_error": "We have no test on magnets, whose masses depend strongly on the functional and the U."}, "notes": ["A carrier's mass is the harmonic mean over directions.", "The distance to the next band is the least at one k-point, among the states within 0.1 eV of the edge.", "The moments are held in their order, which a real crystal may have lost at 300 K. Another order, even of nearly the same energy, can halve or double a heavy mass.", "Values are capped at 50 mₑ. A heavier mass is only rough, and the interpolation's noise can make it far too light.", "These masses can depend strongly on the U, and with the same U two codes differed by a quarter in one of our tests. Real carriers in such a crystal may hop as small polarons, which are left out.", "Coordinates of k are in the reciprocal axes of the conventional cell.", "The remaining notes are on the crystal's structure and ground state.", "In our tests on oxides, the gap in r²SCAN with a U missed measured ones by 0.5 eV on average, and was about as often too wide as too narrow.", "r²SCAN+U can choose the wrong magnetic order, or give one to a crystal that really has none."], "caution": "Some of these results are doubtful; see the notes after them.", "structure": {"cell": {"a": 12.068, "b": 5.169, "c": 5.169}, "sites": [["Ca", "8d", 0.3514, 0, 0], ["Mn", "4a", 0, 0, 0], ["O", "8d", 0.161, 0, 0], ["O", "8f", 0, 0.2053, 0.2947]], "relaxed_in": "r²SCAN+U (U = 1.7 eV on Mn)", "starting_structure": "a calculated one from the Open Quantum Materials Database"}, "values": {"electron_mass_mₑ": 0.46, "electron_masses_by_direction_mₑ": {"along c": 0.31, "along b": 0.31, "along a": "over 50"}, "electron_density_of_states_mass_mₑ": 1.6, "effective_density_of_conduction_states_at_300_K_per_cm3": 5.1e+19, "conduction_bottom_at": "zone-boundary point k = (1, 0, 0)", "distance_to_the_next_conduction_band_of_its_spin_eV": 1.07, "hole_mass_mₑ": 2.2, "hole_masses_by_direction_mₑ": {"along a": 1.3, "along b": 2.8, "along c": 4.4}, "hole_density_of_states_mass_mₑ": 3.0, "effective_density_of_valence_states_at_300_K_per_cm3": 1.3e+20, "valence_top_at": "zone-boundary point k = (1, 0, 0)", "distance_to_the_next_valence_band_of_its_spin_eV": 0.03}, "ground_state": {"method": "r²SCAN+U", "program": "dft", "energy_above_hull_meV_per_atom": 0, "magnetic_order": "antiferromagnetic"}, "notes_on_the_results": {"notes": ["Electrons, whose edge lies at the zone-boundary point k = (1, 0, 0): 0.31 mₑ along c, 0.31 along b and 4600 along a, with a harmonic mean of 0.46. Their density-of-states mass, with all bands and valleys, is 1.61 mₑ. At the edge's own wavevector, the next band of its spin lies 1.36 eV higher. Among the states within 0.1 eV of the edge, that vertical distance falls to about 1.07 eV.", "The gap of these bands, 1.60 eV, is well under HSE06's, 2.70, but HSE06 can overstate the gaps of such compounds, so either may be the nearer."]}, "run_times": {"this_property": ["r²SCAN+U single point with band energies, 5 runs (14 atoms, 216 k-points, spin-polarised): from 21 s (bands at 291 k-points) to 28 s (bands at 320 k-points) on 16 vCPUs (AMD EPYC), summing to 1.9 min.", "BoltzTraP2, band interpolation and Boltzmann transport (14 atoms, 16 bands, 628 irreducible k-points): 16 s on 4 vCPUs (AMD EPYC).", "Together these used 32 vCPU-minutes."]}}